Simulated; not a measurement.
{"material": "amorphous In₈₁Zr₁₂Ga₇ oxide", "family": "amorphous oxide semiconductors", "design": {"base": "In", "second": "Zr", "second_percent": 12, "third": "Ga", "third_percent": 7, "fourth": null, "fourth_percent": 0}, "nominal_atomic_percent": {"Ga": 2.73, "In": 31.64, "O": 60.94, "Zr": 4.69}, "method": "One cell of this glass, which learned potentials quenched from the melt and DFT then relaxed. One cell's values scatter about the glass's. Springs kept the hot anions from pairing. So fast a quench leaves more disorder than a real glass has, and the composition may really crystallise or unmix. VASP then calculated the cells in r²SCAN+rVV10 at one k-point, without spin. A cell counts as relaxed if no force is over 0.15 eV/Å. A learned potential proposes how the ions follow a strain or a field, and directions in which it slides are pinned. That can leave one cell's modulus a fifth too high. The moduli are Voigt's averages, an upper bound. Neighbours are counted within 1.32 times the cation's usual distance to its three nearest anions, and their means are over the cations. The mean bond length averages each kind of bond's median. The formation energy is from the elements' crystals and molecules, whose runs had their own cutoff and k-meshes, with no correction. The electrons' responses are plain r²SCAN's. The spectrum is of independent electrons on a finer mesh, with the empty bands raised by HSE06's shift. Tauc's line is fitted where α is 30,000 to 200,000 per cm, and no gap is given where it ends well below the cells' lowest transitions. The index is at 633 nm, from ε∞ in a finite field, with that spectrum's dispersion.", "check_against_measurements": {"summary": "Against measurements on dense films and bulk glasses of oxides and oxynitrides, this method's mean error, and its root-mean-square error in a change, were: density 1% low and 5% (45 cases); Young's modulus 18% low and 21% (29 cases); index 1% high and 3% (34 cases); dielectric constant κ 3% low and 37% (76 cases); Tauc gap 13% low and 23% (31 cases, and 1 with no value). Over amorphous materials of all sorts, they were 1% high and 2% for 50 bond lengths, and 1% high and 13% for 53 coordination numbers. No formation energy or thermal conductivity was compared.", "properties": {"density": {"bar": "met", "least_change_taken_as_resolved": "12%"}, "Young's modulus": {"bar": "missed, with an error in a change of 21% (23% among films), against a bar of 11% and 64% for predicting no change", "least_change_taken_as_resolved": "26%"}, "refractive index": {"bar": "missed, with an error in a change of 4.1% among films, against a bar of 3.5% and 19% for predicting no change", "least_change_taken_as_resolved": "7%"}, "dielectric constant κ": {"bar": "missed, with an error in a change of 37% (45% among films), against a bar of 15% and 90% for predicting no change", "least_change_taken_as_resolved": "57%"}, "mean bond length": {"bar": "missed, with an error in a change of 2.7% among films, against a bar of 2% and 22% for predicting no change", "least_change_taken_as_resolved": "4%"}, "mean coordination number": {"bar": "missed, with an error in a change of 13% (15% among films), against a bar of 10% and 69% for predicting no change", "least_change_taken_as_resolved": "17%"}}}, "atoms_in_the_cell": {"Ga": 3, "In": 31, "O": 59, "Zr": 4}, "density_g_per_cm3": 6.539, "youngs_modulus_gpa": 89.044, "mean_coordination": 5.368, "mean_bond_length_angstrom": 2.132, "formation_energy_ev_per_atom": -2.007, "bulk_modulus_gpa": 75.01, "shear_modulus_gpa": 34.191, "failures": [], "structure_from_the_learned_potential": {"cubic_cell_side_angstrom": 10.95, "positions_angstrom": {"Ga": [[10.685, 4.075, 1.108], [3.301, 10.807, 8.468], [1.292, 8.186, 8.518]], "In": [[6.773, 0.892, 9.001], [6.377, 3.989, 7.467], [2.144, 6.192, 0.09], [8.092, 3.321, 10.779], [1.677, 5.285, 6.023], [5.182, 5.051, 10.787], [9.809, 10.852, 9.263], [10.326, 8.555, 6.324], [2.382, 8.408, 2.481], [9.231, 3.845, 5.833], [10.915, 9.779, 1.154], [4.799, 6.757, 7.871], [2.474, 3.893, 2.531], [4.781, 5.625, 4.455], [7.337, 8.401, 8.529], [2.644, 8.275, 5.702], [10.167, 1.989, 3.228], [5.486, 10.213, 6.144], [1.878, 1.212, 0.51], [3.289, 0.316, 3.469], [3.284, 2.369, 5.91], [8.072, 7.838, 0.855], [7.913, 0.118, 1.177], [8.741, 10.169, 4.084], [9.744, 6.184, 8.937], [7.656, 5.091, 2.743], [0.146, 3.191, 8.712], [4.994, 1.461, 0.737], [3.267, 3.519, 8.933], [0.509, 0.974, 6.253], [7.577, 6.952, 5.54]], "O": [[6.136, 10.838, 10.785], [5.917, 7.951, 1.115], [3.369, 1.928, 1.954], [3.433, 5.626, 9.404], [9.804, 0.111, 2.377], [10.318, 1.487, 7.944], [3.619, 5.116, 1.247], [5.078, 0.204, 7.895], [7.98, 10.343, 8.242], [3.498, 6.439, 6.204], [4.839, 2.957, 10.282], [2.986, 8.09, 0.436], [1.167, 8.201, 4.258], [9.087, 6.447, 1.993], [6.599, 1.599, 2.044], [0.997, 7.253, 6.857], [10.887, 9.368, 8.194], [3.156, 4.179, 4.515], [8.817, 7.356, 7.262], [6.046, 5.63, 6.189], [0.672, 6.895, 9.667], [4.894, 1.281, 4.831], [9.27, 8.059, 4.537], [10.268, 10.433, 5.496], [7.66, 9.324, 2.368], [6.102, 8.226, 6.775], [0.542, 5.393, 4.37], [8.588, 1.315, 10.562], [3.472, 0.056, 10.328], [0.76, 2.633, 1.865], [2.865, 9.008, 7.941], [5.995, 4.048, 3.527], [1.97, 1.324, 4.696], [3.958, 7.417, 3.465], [8.316, 1.321, 4.102], [3.875, 9.703, 4.899], [7.391, 2.838, 8.839], [8.777, 5.407, 4.563], [1.675, 2.929, 10.14], [9.148, 3.494, 1.998], [6.514, 6.829, 3.692], [2.35, 0.999, 7.425], [10.012, 4.636, 7.589], [1.767, 3.698, 7.313], [6.711, 9.801, 4.595], [8.199, 7.087, 9.9], [0.957, 5.306, 1.644], [5.338, 8.304, 9.352], [7.337, 2.996, 5.886], [4.557, 10.063, 2.096], [0.525, 0.02, 10.525], [1.829, 10.457, 2.102], [9.087, 9.548, 0.042], [6.082, 5.491, 8.92], [10.0, 4.267, 10.324], [10.674, 2.626, 5.122], [4.482, 3.223, 7.304], [0.426, 7.893, 1.776], [6.99, 4.769, 0.76]], "Zr": [[10.577, 6.817, 3.401], [6.535, 2.199, 4.099], [4.66, 9.168, 0.049], [5.701, 8.669, 3.127]]}}, "structure_relaxed_by_dft": {"cubic_cell_side_angstrom": 10.884, "positions_angstrom": {"Ga": [[10.837, 3.77, 0.776], [3.274, 10.728, 8.466], [1.276, 8.127, 8.366]], "In": [[6.773, 0.811, 8.82], [6.21, 4.058, 7.63], [1.864, 6.411, 0.207], [8.005, 3.303, 10.768], [1.823, 5.056, 5.92], [4.964, 5.28, 0.041], [9.845, 10.698, 9.105], [10.498, 8.486, 6.0], [2.557, 8.417, 2.478], [8.889, 3.486, 5.779], [0.031, 9.694, 1.104], [4.464, 7.02, 8.121], [2.421, 3.993, 2.707], [4.959, 5.5, 4.624], [7.283, 8.291, 8.268], [2.778, 7.971, 5.496], [10.182, 2.011, 3.212], [5.365, 10.065, 6.052], [1.93, 1.215, 0.563], [3.241, 0.355, 3.499], [3.493, 2.17, 6.056], [8.045, 7.762, 0.697], [7.967, 0.174, 1.035], [8.728, 10.088, 3.964], [9.63, 6.103, 8.746], [7.751, 4.958, 2.634], [10.673, 3.125, 8.612], [5.05, 1.727, 0.658], [2.918, 3.748, 9.017], [0.56, 0.946, 6.188], [7.879, 6.694, 5.38]], "O": [[6.129, 0.031, 10.741], [5.901, 7.811, 1.075], [3.467, 1.913, 2.016], [3.139, 5.83, 9.5], [9.769, 0.15, 2.272], [10.103, 1.409, 7.735], [3.438, 5.433, 1.511], [4.988, 0.299, 7.748], [7.979, 10.231, 8.084], [3.613, 6.241, 6.295], [4.251, 3.286, 10.525], [3.026, 8.178, 0.406], [1.189, 7.985, 4.122], [9.058, 6.442, 1.892], [6.667, 1.638, 1.984], [1.101, 7.121, 6.724], [0.149, 9.476, 7.823], [3.391, 4.027, 4.633], [8.919, 7.407, 7.078], [6.434, 5.446, 6.133], [0.466, 7.008, 9.565], [4.896, 1.117, 4.82], [9.346, 7.907, 4.315], [10.372, 10.374, 5.188], [7.661, 9.292, 2.237], [5.843, 8.115, 6.726], [1.022, 5.196, 4.047], [8.674, 1.337, 10.302], [3.528, 0.182, 10.316], [0.904, 2.566, 1.978], [2.978, 8.839, 8.138], [6.143, 3.952, 3.598], [2.038, 1.474, 4.753], [4.05, 7.442, 3.733], [8.354, 1.373, 4.145], [3.463, 9.84, 5.194], [6.727, 2.803, 9.188], [9.007, 5.123, 4.388], [1.233, 2.983, 10.253], [9.202, 3.361, 1.779], [6.608, 6.659, 3.66], [2.278, 1.072, 7.539], [9.277, 4.424, 7.577], [1.405, 3.932, 7.549], [6.71, 9.699, 4.538], [8.086, 7.022, 9.688], [0.746, 5.228, 1.525], [5.444, 8.514, 9.362], [7.005, 2.675, 6.099], [4.491, 9.828, 2.261], [0.645, 10.853, 10.391], [1.802, 10.414, 2.136], [9.121, 9.463, 10.826], [5.756, 5.626, 8.977], [9.785, 4.33, 10.159], [10.63, 2.661, 5.137], [4.223, 3.453, 7.42], [0.62, 7.777, 1.615], [6.806, 4.705, 0.798]], "Zr": [[10.695, 6.566, 3.155], [6.499, 2.08, 4.078], [4.682, 9.267, 0.104], [5.863, 8.478, 3.062]]}}, "run_times": ["melt and quench on the learned potential PET-MAD-S 1.6 (with VASP's single points, to correct its pressure), 6 runs (97 to 100 atoms): 2,482 to 6,412 s each on 16 vCPUs (AMD EPYC, Intel Xeon).", "r²SCAN+rVV10 relaxation in VASP, 6 runs (97 to 100 atoms): 699 to 5,637 s each on 16 vCPUs (AMD EPYC, Intel Xeon).", "r²SCAN response to a field in VASP, 4 runs (97 to 100 atoms): 987 to 1,538 s each on 16 vCPUs (AMD EPYC).", "r²SCAN+rVV10 force constants in VASP, 4 runs (97 to 100 atoms): 1,072 to 2,045 s each on 16 vCPUs (AMD EPYC, Intel Xeon).", "r²SCAN+rVV10 elastic constants in VASP, 6 runs (97 to 100 atoms): 1,353 to 3,504 s each on 16 vCPUs (AMD EPYC).", "HSE06 levels in VASP, 4 runs (97 to 100 atoms): 160 to 372 s each on 16 vCPUs (AMD EPYC, Intel Xeon).", "r²SCAN optical spectrum in VASP, 4 runs (97 to 100 atoms): 1,062 to 4,141 s each on 16 vCPUs (AMD EPYC)."]}